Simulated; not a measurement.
{"material": "amorphous Y₀.₈Ga₀.₂O₁.₅ on GaN", "family": "amorphous insulators on GaN and silicon carbide", "design": {"channel": "GaN", "host": "Y", "guest": "Ga", "share": 0.2, "nitrogen": 0}, "what": "one cell of amorphous Y₀.₈Ga₀.₂O₁.₅", "formula": "Ga8Y32O60", "method": "Quenched from the melt with the learned potential PET-MAD, which also gave the vibrations, and relaxed with its cell in r²SCAN (our DFT code). The gap with vibrations is from one snapshot, so its difference from the gap at rest is noisy. A gap is at Γ. It passes over one filled level for every 20 anions, and up to as many empty ones that are spread over fewer than ten atoms. The optical permittivity is from r²SCAN in VASP.", "check_against_measurements": {"summary": "Barriers for holes were compared with 18 photoemission values from three groups, mostly of simple oxides on GaN. A change of insulator within one group's values was 0.63 eV off, against 1.03 eV for predicting no change, but among the metal oxides alone it was hardly better than predicting no change. Barriers for electrons failed the same check (1.6 eV off, no better than no change), and oxynitrides, the interface's own dipole and the other properties are unchecked.", "properties": {"barrier for holes": {"bar": "missed, with an error in a change of 0.63 eV, where 0.5 was allowed and predicting no change gives 1.03", "least_change_taken_as_resolved": "0.65 eV"}}, "failed": {"barrier for electrons": "an error in a change of 1.63 eV, against a bar of 0.50 and 1.60 for predicting no change"}}, "known_limit": "Against 12 measured cases on GaN and SiC, ten of this method's conduction edges were within about 0.8 eV, as often high as low. MgO's was about 3 eV too low, and that of an oxide of Al and Ti 1.5 eV too high. So a change in the barrier for electrons between insulators was no better than predicting none.", "caveats": ["By our own rule, a cell is partly crystallised if its cations' strongest Bragg peak is over half a perfect crystal's. Glassy ones have 0.15 to 0.4 of it, and some lie between.", "The hybrid's gaps of these glasses can miss those of real films by about 2 eV either way. Silica's is 9.9 eV against a measured 8.9 (Afanas'ev and Stesmans, 2000), and MgO's barriers on GaN are 2.3 eV for holes and 0.1 for electrons, against a measured 1.2 and 2.8 (Supardan and colleagues, 2019)."], "quench_ps": 14.1, "partly_crystallised": false, "density_g_cm3": 5.171, "optical_permittivity_zz": 3.799, "gap_ev": {"r2scan": 4.078, "hse06": 5.085, "dielectric_dependent_pbe0": 5.94, "dielectric_dependent_pbe0_with_vibrations": 5.586}, "cations": {"Ga": {"anions_around": 4.25, "median_bond_angstrom": 1.861}, "Y": {"anions_around": 6.562, "median_bond_angstrom": 2.317}}, "largest_force_left_ev_angstrom": 0.03, "structure_from_learned_potential": {"lattice_angstrom": [[11.224, 0.0, 0.0], [0.0, 11.224, 0.0], [0.0, 0.0, 11.224]], "sites_fractional": [["O", 0.3688, 0.398, 0.0541], ["Y", 0.0482, 0.9439, 0.4849], ["Y", 0.3349, 0.7335, 0.665], ["O", 0.5135, 0.4388, 0.5594], ["Ga", 0.2528, 0.0384, 0.7234], ["O", 0.7744, 0.2909, 0.5184], ["Y", 0.8445, 0.686, 0.3199], ["Ga", 0.8773, 0.1856, 0.4305], ["O", 0.1234, 0.2407, 0.3718], ["Y", 0.5739, 0.7635, 0.8775], ["Y", 0.8669, 0.709, 0.7712], ["O", 0.5433, 0.61, 0.9933], ["O", 0.2078, 0.0534, 0.5622], ["O", 0.6525, 0.9753, 0.8821], ["O", 0.8288, 0.8626, 0.2116], ["Y", 0.2307, 0.7451, 0.2631], ["O", 0.7754, 0.5232, 0.6773], ["O", 0.968, 0.115, 0.5452], ["Y", 0.674, 0.1985, 0.9712], ["O", 0.2413, 0.6329, 0.0752], ["O", 0.7619, 0.7085, 0.9408], ["Y", 0.6869, 0.0322, 0.2339], ["O", 0.6126, 0.2278, 0.3126], ["O", 0.3588, 0.145, 0.8052], ["O", 0.2321, 0.5744, 0.6047], ["O", 0.1623, 0.9289, 0.8058], ["O", 0.1901, 0.7985, 0.4813], ["O", 0.6789, 0.715, 0.4301], ["O", 0.3548, 0.3714, 0.3067], ["Y", 0.3545, 0.5107, 0.4581], ["Y", 0.7079, 0.5264, 0.0395], ["Y", 0.605, 0.6136, 0.5972], ["O", 0.1501, 0.5654, 0.379], ["O", 0.0762, 0.1632, 0.0356], ["O", 0.6899, 0.5815, 0.231], ["O", 0.7872, 0.0533, 0.4015], ["Y", 0.1995, 0.8057, 0.9499], ["O", 0.3875, 0.8569, 0.2904], ["Y", 0.4223, 0.9549, 0.0998], ["Y", 0.1208, 0.5163, 0.769], ["O", 0.2484, 0.6616, 0.8265], ["O", 0.2807, 0.3253, 0.5445], ["O", 0.4586, 0.1422, 0.5759], ["Y", 0.1086, 0.2318, 0.6003], ["Ga", 0.2863, 0.25, 0.3991], ["O", 0.8037, 0.0928, 0.0701], ["Y", 0.6256, 0.1599, 0.49], ["Y", 0.937, 0.3018, 0.0401], ["Ga", 0.1174, 0.653, 0.5131], ["O", 0.3778, 0.6026, 0.2703], ["Y", 0.7867, 0.3211, 0.729], ["Y", 0.0169, 0.0442, 0.8838], ["O", 0.6922, 0.7751, 0.6886], ["Y", 0.7298, 0.8836, 0.5139], ["O", 0.066, 0.9647, 0.2966], ["O", 0.6006, 0.8644, 0.1429], ["Y", 0.7308, 0.387, 0.2927], ["Y", 0.3844, 0.9733, 0.4586], ["O", 0.0169, 0.6458, 0.8841], ["O", 0.6398, 0.3505, 0.1105], ["O", 0.4035, 0.8547, 0.9338], ["O", 0.0275, 0.712, 0.2097], ["Y", 0.4276, 0.3125, 0.683], ["Y", 0.236, 0.263, 0.938], ["O", 0.1318, 0.168, 0.7805], ["O", 0.1448, 0.4238, 0.1646], ["Ga", 0.8992, 0.5005, 0.571], ["O", 0.9963, 0.8962, 0.0219], ["Y", 0.4638, 0.2586, 0.1757], ["Ga", 0.9932, 0.8728, 0.1838], ["Y", 0.0488, 0.5683, 0.0587], ["Ga", 0.7749, 0.0147, 0.7713], ["Y", 0.5395, 0.7268, 0.2888], ["Y", 0.5132, 0.0447, 0.7478], ["O", 0.3862, 0.9238, 0.6625], ["O", 0.9968, 0.6285, 0.6238], ["O", 0.9078, 0.8106, 0.4695], ["O", 0.9879, 0.3837, 0.6483], ["Y", 0.037, 0.4102, 0.3166], ["O", 0.8974, 0.4691, 0.1449], ["O", 0.4435, 0.6837, 0.502], ["Y", 0.7906, 0.8893, 0.0188], ["O", 0.3208, 0.1474, 0.0802], ["O", 0.888, 0.9043, 0.8055], ["O", 0.5755, 0.9684, 0.412], ["O", 0.7911, 0.3679, 0.9236], ["Ga", 0.2991, 0.4846, 0.1783], ["O", 0.5555, 0.1055, 0.098], ["O", 0.0713, 0.4018, 0.9334], ["O", 0.6873, 0.0353, 0.6388], ["O", 0.8802, 0.5078, 0.4097], ["Y", 0.174, 0.0948, 0.1944], ["O", 0.8508, 0.1526, 0.8228], ["O", 0.2248, 0.9038, 0.1227], ["Y", 0.3774, 0.5506, 0.9231], ["O", 0.892, 0.2705, 0.288], ["O", 0.3412, 0.1165, 0.324], ["O", 0.3013, 0.4051, 0.807], ["O", 0.6036, 0.2416, 0.7777], ["O", 0.4838, 0.6425, 0.7549]]}, "structure_after_r2scan": {"lattice_angstrom": [[11.515, -0.045, 0.174], [-0.045, 11.007, -0.045], [0.174, -0.045, 11.056]], "sites_fractional": [["O", 0.3703, 0.3987, 0.0556], ["Y", 0.0479, 0.9393, 0.4867], ["Y", 0.3462, 0.7347, 0.6743], ["O", 0.5143, 0.4349, 0.5538], ["Ga", 0.2529, 0.0404, 0.721], ["O", 0.7741, 0.2922, 0.5186], ["Y", 0.8429, 0.6827, 0.319], ["Ga", 0.8743, 0.1807, 0.4322], ["O", 0.1243, 0.2378, 0.3776], ["Y", 0.5872, 0.7623, 0.8769], ["Y", 0.8702, 0.7101, 0.7684], ["O", 0.5452, 0.6112, 0.997], ["O", 0.203, 0.0532, 0.5607], ["O", 0.6656, 0.9827, 0.8864], ["O", 0.8248, 0.8644, 0.2154], ["Y", 0.231, 0.7473, 0.2569], ["O", 0.7804, 0.5283, 0.6768], ["O", 0.9633, 0.1116, 0.5459], ["Y", 0.672, 0.1995, 0.969], ["O", 0.236, 0.6269, 0.0785], ["O", 0.768, 0.7087, 0.9414], ["Y", 0.6765, 0.0352, 0.2377], ["O", 0.6097, 0.2259, 0.316], ["O", 0.3556, 0.1467, 0.8062], ["O", 0.2385, 0.5815, 0.6056], ["O", 0.1616, 0.9286, 0.8073], ["O", 0.1906, 0.8007, 0.4672], ["O", 0.6801, 0.7111, 0.4312], ["O", 0.3494, 0.3703, 0.3083], ["Y", 0.3595, 0.5117, 0.4584], ["Y", 0.706, 0.5263, 0.0404], ["Y", 0.6078, 0.6095, 0.5961], ["O", 0.1529, 0.5585, 0.3766], ["O", 0.0757, 0.1603, 0.0374], ["O", 0.6925, 0.5776, 0.234], ["O", 0.7769, 0.0545, 0.4038], ["Y", 0.1637, 0.7982, 0.9503], ["O", 0.3877, 0.8585, 0.2797], ["Y", 0.4226, 0.955, 0.089], ["Y", 0.1269, 0.5171, 0.7713], ["O", 0.2521, 0.666, 0.8337], ["O", 0.2782, 0.3262, 0.551], ["O", 0.4547, 0.1403, 0.5755], ["Y", 0.1042, 0.2307, 0.5989], ["Ga", 0.2833, 0.2476, 0.4039], ["O", 0.8034, 0.1061, 0.073], ["Y", 0.6231, 0.1642, 0.4991], ["Y", 0.9271, 0.2869, 0.0473], ["Ga", 0.1277, 0.6524, 0.5115], ["O", 0.3771, 0.6042, 0.2698], ["Y", 0.7878, 0.324, 0.7293], ["Y", 0.0163, 0.0477, 0.8775], ["O", 0.6946, 0.7724, 0.693], ["Y", 0.7288, 0.8831, 0.5131], ["O", 0.0634, 0.965, 0.2952], ["O", 0.6035, 0.8645, 0.135], ["Y", 0.734, 0.3839, 0.2938], ["Y", 0.3838, 0.9725, 0.4559], ["O", 0.0227, 0.6535, 0.8884], ["O", 0.6376, 0.3498, 0.1134], ["O", 0.4398, 0.8857, 0.9032], ["O", 0.025, 0.7121, 0.2053], ["Y", 0.4241, 0.3095, 0.6854], ["Y", 0.2326, 0.2667, 0.9429], ["O", 0.1344, 0.1718, 0.7801], ["O", 0.1458, 0.4105, 0.1625], ["Ga", 0.9062, 0.506, 0.5715], ["O", 0.9892, 0.9003, 0.0211], ["Y", 0.4631, 0.2609, 0.177], ["Ga", 0.9851, 0.8743, 0.1862], ["Y", 0.0467, 0.5555, 0.0613], ["Ga", 0.7779, 0.0175, 0.7655], ["Y", 0.5385, 0.7325, 0.2928], ["Y", 0.5066, 0.0343, 0.7625], ["O", 0.3788, 0.9275, 0.6578], ["O", 0.0063, 0.6318, 0.6246], ["O", 0.9041, 0.8104, 0.4712], ["O", 0.9878, 0.3854, 0.6468], ["Y", 0.0375, 0.4036, 0.3194], ["O", 0.8963, 0.462, 0.1501], ["O", 0.451, 0.6871, 0.5024], ["Y", 0.7879, 0.893, 0.0223], ["O", 0.3222, 0.1474, 0.0785], ["O", 0.8932, 0.908, 0.7897], ["O", 0.573, 0.9573, 0.4081], ["O", 0.7908, 0.369, 0.9258], ["Ga", 0.2936, 0.4827, 0.1819], ["O", 0.5524, 0.1053, 0.0968], ["O", 0.0675, 0.3998, 0.931], ["O", 0.6794, 0.0324, 0.6427], ["O", 0.8842, 0.5073, 0.41], ["Y", 0.1764, 0.0935, 0.1927], ["O", 0.8544, 0.1566, 0.8181], ["O", 0.2266, 0.9001, 0.1113], ["Y", 0.3795, 0.5552, 0.9283], ["O", 0.8942, 0.2643, 0.2874], ["O", 0.3386, 0.1149, 0.3231], ["O", 0.2994, 0.4108, 0.8107], ["O", 0.6032, 0.2443, 0.7761], ["O", 0.4876, 0.6382, 0.7582]]}, "run_times": ["r²SCAN and HSE06 on the channel's crystal in our DFT code (4 atoms): 11 s on 16 vCPUs (Intel Xeon).", "melt, quench and vibrations of the glass with PET-MAD, 6 runs (100 atoms): 1,269 to 1,953 s each on 4 vCPUs (AMD EPYC).", "r²SCAN relaxation of the glass in our DFT code, 6 runs (100 atoms): 99 to 642 s each on 16 vCPUs (AMD EPYC, Intel Xeon).", "levels of the glass in our DFT code, once with HSE06 and twice with dielectric-dependent PBE0, 6 runs (100 atoms): 203 to 307 s each on 16 vCPUs (AMD EPYC).", "melt and quench of the insulator on the channel with PET-MAD, 10 runs (287 atoms): 715 to 1,841 s each on 16 vCPUs (AMD EPYC, Intel Xeon).", "r²SCAN relaxation of the stack in our DFT code, 10 runs (377 atoms): 333 to 1,041 s each on 16 vCPUs (AMD EPYC, Intel Xeon)."]}